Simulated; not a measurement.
{"formula": "Cu2CoB2O6", "space_group": "P2_1/c", "property": "electronic permittivity and Born charges", "method": {"name": "HSE06 perturbation theory, with the ions held, on the structure from r²SCAN+U (U = 2.3 eV on Co), in its magnetic order", "program": "dft", "known_error": "In our tests of HSE06 on 15 magnetic insulators, beside four in which it gave no value or didn't finish, the electronic permittivity was typically 6% from the measured one, and no crystal's mean error was much over 10%, except in two compounds of Eu, whose values were 20 and 51% too high."}, "notes": ["The indices and the reflectance, at normal incidence, hold well below the gap and above the vibrations, and the polarisability is by Clausius and Mossotti's relation. A single permittivity is a mean over directions, and the single index and the reflectance follow from the mean electronic permittivity. The principal indices are listed lowest first, and the birefringence is their spread.", "Tensors have x along a and y in the plane of a and b, and a Born tensor is that of the atom at its site's listed position, with a row for each direction of the field. An element's sites are numbered in the structure's order.", "The structure's stability wasn't tested in HSE06.", "The remaining notes are on the crystal's structure and ground state.", "r²SCAN binds monovalent Cu in oxides too weakly against divalent Cu and the metal, by about 0.1 eV for each Cu atom in our test against measurement. So it makes Cu₂O unstable against CuO and Cu, though the real one is stable.", "r²SCAN+U can choose the wrong magnetic order, or give one to a crystal that really has none."], "caution": "Some of these results are doubtful; see the notes after them.", "structure": {"cell": {"a": 3.243, "b": 14.854, "c": 9.137, "beta": 93.91}, "sites": [["Cu", "4e", 0.1647, 0.2414, 0.1227], ["Cu", "4e", 0.1836, 0.0438, 0.6382], ["Co", "4e", 0.3213, 0.6365, 0.6257], ["B", "4e", 0.3093, 0.652, 0.0957], ["B", "4e", 0.3681, 0.0806, 0.1638], ["O", "4e", 0.1597, 0.1559, 0.7388], ["O", "4e", 0.1917, 0.117, 0.0374], ["O", "4e", 0.1737, 0.5727, 0.0376], ["O", "4e", 0.2657, 0.7329, 0.0292], ["O", "4e", 0.4258, 0.5054, 0.7008], ["O", "4e", 0.489, 0.1522, 0.2627]], "relaxed_in": "r²SCAN+U (U = 2.3 eV on Co)", "starting_structure": "a measured one from the Crystallography Open Database"}, "values": {"electronic_permittivity": 3.58, "refractive_index": 1.89, "principal_refractive_indices": [1.753, 1.925, 1.989], "birefringence": 0.236, "reflectance_below_the_gap": 0.095, "electronic_polarisability_Å3_per_formula_unit": 12.1, "electronic_permittivity_tensor": [[3.18, 0, 0.24], [0, 3.96, 0], [0.24, 0, 3.6]], "born_charges_e": [{"site": "Cu1", "mean": 1.97, "tensor": [[1.68, -0.28, 0.17], [-0.25, 2.38, 0.13], [0.22, 0.1, 1.86]]}, {"site": "Cu2", "mean": 1.93, "tensor": [[1.65, -0.14, 0.26], [-0.21, 2.19, 0.21], [0.26, 0.2, 1.94]]}, {"site": "Co", "mean": 2.23, "tensor": [[2.35, -0.17, 0.1], [-0.1, 1.93, -0.47], [0.02, -0.32, 2.41]]}, {"site": "B1", "mean": 2.26, "tensor": [[1.26, 0.08, 0.68], [0.31, 3.01, 0.13], [0.63, -0.25, 2.5]]}, {"site": "B2", "mean": 2.35, "tensor": [[1.12, -0.08, 0.6], [-0.28, 3.45, -0.72], [0.6, -0.46, 2.5]]}, {"site": "O1", "mean": -1.65, "tensor": [[-1.61, -0.08, 0.04], [0.05, -1.79, -0.02], [0.05, 0.01, -1.55]]}, {"site": "O2", "mean": -1.9, "tensor": [[-1.45, 0.23, -0.34], [0.3, -1.87, 0.38], [-0.3, 0.33, -2.38]]}, {"site": "O3", "mean": -1.74, "tensor": [[-1.23, -0.29, -0.29], [-0.38, -2.39, -0.31], [-0.31, -0.25, -1.59]]}, {"site": "O4", "mean": -1.78, "tensor": [[-1.37, 0.12, -0.2], [-0.02, -2.24, 0.32], [-0.19, 0.5, -1.73]]}, {"site": "O5", "mean": -1.84, "tensor": [[-1.22, -0.09, -0.22], [-0.2, -2.87, -0.49], [-0.23, -0.45, -1.42]]}, {"site": "O6", "mean": -1.83, "tensor": [[-1.17, -0.12, -0.79], [0.07, -1.8, 0.06], [-0.76, -0.3, -2.53]]}]}, "ground_state": {"method": "r²SCAN+U", "program": "dft", "energy_above_hull_meV_per_atom": 47, "magnetic_order": "antiferromagnetic"}, "notes_on_the_results": {"notes": ["Where the gap without exact exchange is narrow or closed, as it is here, HSE06's electronic permittivity can be far off.", "The remaining notes are on the crystal's structure and ground state.", "The crystal has moments on Cu, which has no U, and in our tests on such compounds the gap in r²SCAN+U was typically a third of HSE06's."]}, "run_times": {"this_property": ["HSE06 single point (44 atoms, 20 k-points, spin-polarised): 44 min on 16 vCPUs (Intel Xeon).", "HSE06 DFPT permittivity and Born charges with their ground state (44 atoms, 20 k-points, further k-points of its own for the field's response, spin-polarised): 24 min on 32 vCPUs (Intel Xeon).", "Together these used 24 vCPU-hours."]}}